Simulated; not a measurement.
{"formula": "GdVO4", "space_group": "I4_1/a", "property": "Bader charges", "method": {"name": "r²SCAN, with Bader's analysis of the density", "program": "our DFT code", "known_error": "In our tests on over 100 crystals, our DFT code's and VASP's mean charges of an element differed by 0.01 e in the median, and by about 0.3 e at most, in perchlorates, where our DFT code's match a calculation with all the electrons."}, "notes": ["A Bader charge is not an oxidation state: in a salt it's usually smaller, and in an alloy it also counts how the atoms share the space.", "Our own script averages the atoms' charges, and gives any maximum of the density on a bond between two like atoms of a non-metal or metalloid to those atoms.", "The remaining notes are on the crystal's structure and ground state.", "In a wide-gap oxide of Ti, V, Nb, Ta, Mo or W, the gap in r²SCAN is typically 0 to 15% below the measured edge of absorption, by our tests.", "r²SCAN can choose the wrong magnetic order, or give one to a crystal that really has none."], "values": {"mean_charges_e": {"Gd": 2.26, "V": 2.3, "O": -1.14}, "mean_basin_volumes_Å3": {"Gd": 13.9, "V": 6.9, "O": 13.1}}, "structure": {"origin_choice": 2, "cell": {"a": 5.071, "c": 11.374}, "sites": [["Gd", "4a", 0, 0.25, 0.125], ["V", "4b", 0, 0.25, 0.625], ["O", "16f", 0.1409, 0.0016, 0.2952]], "relaxed_in": "r²SCAN", "starting_structure": "a guess, made by putting other elements into another crystal's structure, and relaxing or resizing it with learned potentials"}, "ground_state": {"method": "r²SCAN", "program": "our DFT code", "energy_above_hull_meV_per_atom": 22, "magnetic_order": "antiferromagnetic"}, "notes_on_the_results": {"notes": ["The remaining notes are on the crystal's structure and ground state.", "The crystal lies 22 meV per atom above another structure of this formula, a measured one (COD 1527824) in space group I4_1/amd."]}, "run_times": {"this_property": ["Our DFT code, r²SCAN single point with Bader charges (12 atoms, 256 k-points, spin-polarised): 72 s on 4 vCPUs (AMD EPYC)."]}}